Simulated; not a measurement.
{"formula": "LiBH4", "space_group": "Pnma", "property": "a structure, formation energy and energy above competing phases from up to four learned potentials", "method": {"name": "a look by learned potentials, starting from the crystal as relaxed in r²SCAN", "program": "UPET 0.3.1; MACE 0.3.16; ASE 3.30", "run_in": "the learned potential PET-MAD", "as_run": ["Learned potentials relaxed the crystal again, with its symmetry kept, so the structure and all values here come from their relaxations and not from DFT's. They give no moments and no gap. This is PET-MAD's structure."], "in_general": "Up to four learned potentials, and not DFT, relax the crystal, its elements and its likeliest competing phases: PET-MAD 1.6 and PET-OMATPES, which learned r²SCAN, and PET-OMat and MACE-MPA-0, which learned PBE. The first that suits it gives the values. None has dispersion or tells magnetic orders apart. For nine in ten dense, nonmagnetic crystals, volume was within 1% of r²SCAN's, and energy above competing phases within 25 meV per atom. ASE relaxes each structure, and our own scripts compare their energies. A gas is taken as a solid, with a fixed correction to r²SCAN's gas in the potentials that learned that functional."}, "notes": ["potential | learned from | space group | volume (Å³ per atom) | formation energy (eV per atom) | height above the lowest mixture (meV per atom) | height above the formula's lowest other listed structure (meV per atom)", "Fixed settings of the potentials' relaxations of a crystal and its competing phases, unless a run says otherwise: BFGS moves the atoms and the cell together, in steps of up to 0.15 Å, until the forces are under 0.003 eV/Å or ten energies in a row lie within 0.04 meV per atom. It stops after 300 steps, or fewer in a cell of over 20 atoms, and has then settled only if its energy moved by under 2 meV per atom in the last fifth of those steps."], "caution": "Some of these results are doubtful; see the notes after them.", "structure": {"cell": {"a": 7.189, "b": 4.369, "c": 6.548}, "sites": [["Li", "4c", 0.1563, 0.25, 0.1138], ["B", "4c", 0.3105, 0.25, 0.4257], ["H", "4c", 0.4038, 0.25, 0.2695], ["H", "4c", 0.4105, 0.25, 0.5757], ["H", "8d", 0.2099, 0.0258, 0.4243]], "relaxed_in": "r²SCAN", "starting_structure": "a calculated one from the Materials Project"}, "values": {"volume_in_a_learned_potential_at_its_own_relaxed_structure_in_Å³_per_atom": 8.67, "formation_energy_in_a_learned_potential_at_its_own_relaxed_structures_in_eV_per_atom": -0.38, "energy_above_competing_phases_in_a_learned_potential_at_its_own_relaxed_structures_in_meV_per_atom": -65}, "notes_on_the_results": {"notes": ["Learned potentials relaxed the crystal again, with its symmetry kept, so the structure and all values here come from their relaxations and not from DFT's. They give no moments and no gap. This is PET-MAD's structure.", "Relaxed LiBH₄: space group Pnma, 24 atoms in the primitive cell, 8.67 Å³ per atom, 0.70 g/cm³", "{\"group\": \"Pnma\", \"cell\": {\"a\": 7.202, \"b\": 4.381, \"c\": 6.593}, \"sites\": [[\"Li\", \"4c\", 0.1558, 0.25, 0.1132], [\"B\", \"4c\", 0.3097, 0.25, 0.4234], [\"H\", \"4c\", 0.4035, 0.25, 0.2687], [\"H\", \"4c\", 0.4095, 0.25, 0.5728], [\"H\", \"8d\", 0.21, 0.0254, 0.4221]]}", "Neighbours: Li has 9 H at 1.98 to 2.30 Å. B has 4 H at 1.22 Å. H1 has 1 B at 1.22 Å and 2 Li at 1.98 and 2.06 Å. H2 has 1 B at 1.22 Å and 3 Li (1 at 2.16 and 2 at 2.26 Å). H3 has 1 B at 1.22 Å and 2 Li at 1.99 and 2.30 Å. The shortest Li–B distance is 2.33 Å and Li–Li 3.47 Å.", "PET-MAD | r²SCAN | Pnma | 8.67 | −0.380 | −65 | −1", "PET-OMATPES | r²SCAN | Pnma | 8.41 | −0.384 | −62 | −1", "PET-OMat | PBE | Pnma | 8.81 | −0.334 | −61 | −1", "MACE-MPA-0 | PBE | Pnma | 9.46 | −0.335 | −81 | 2", "Each potential's energies are on its own scale. It relaxed the elements too, and the listed phases that were likeliest to compete: one compound of another formula and 4 other structures of this formula. In PET-MAD the energy above these competing phases is −65 meV per atom, which is the height above the mixture. The crystal lies within 5 meV per atom of the lowest other listed structure in that potential, which counts as a tie.", "In each potential, the lowest mixture is 83% LiBH₃ (from Alexandria, space group C2/m) and 17% elemental H (based on a solid in space group Cmce), by atoms. In PET-MAD, PET-OMATPES and PET-OMat, the formula's lowest other listed structure is LiBH₄ (from the Materials Project, space group Pnma). In MACE-MPA-0, it is LiBH₄ (from the Materials Project, space group P-1).", "The two that learned r²SCAN differ by 3% in volume, so the structure above is doubtful, and the other's may be the nearer to r²SCAN's own.", "Relaxing the crystal took 18 steps in PET-MAD, 20 steps in PET-OMATPES (from PET-MAD's result), 47 steps in PET-OMat and 33 steps in MACE-MPA-0."], "on_the_method": {"caveats": ["The two that learned r²SCAN differ by 3% in volume, so the structure above is doubtful, and the other's may be the nearer to r²SCAN's own."]}}, "run_times": {"this_calculation": ["The learned potentials MACE-MPA-0, PET-MAD, PET-OMat and PET-OMATPES, relaxation in each, 10 runs: from 20 s (4 atoms) to 55 s (24 atoms) on 4 vCPUs, summing to 6.4 min."]}}